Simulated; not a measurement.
{"material": "amorphous SiO₂/largely crystalline HfO₂ with an oxide layer of 75% Na and 25% Mo", "family": "dipole layers between amorphous silica and largely crystalline hafnia", "design": {"dopant": "Na", "codopant": "Mo", "share": 25}, "added_cations_1e14_per_cm2": {"Mo": 1.81, "Na": 5.44}, "method": "Learned potentials made this structure. NEP89 quenched the two films, and PET-MAD relaxed them, and then, with every mass set to 25 u, melted the middle of the stack at 5000 K, held it at 3200 K for 4.5 ps, cooled it to 1400 K in 9 ps and then to 100 K, and relaxed it. r²SCAN at 500 eV (PAW, Γ point, dipole correction) then relaxed it for up to 12 steps, towards 0.12 eV/Å. Atoms tagged 0 stayed where the potentials put them, and those tagged 2 moved as one body. The undoped stacks' and crystalline oxides' values were calculated beforehand in the DFT code, with the same PAW files. A threshold shift is the vacuum step of a blank, which is the same stack with a layer of HfO₂, less this stack's.", "check_against_measurements": "This method missed its check: for six elements, differences between mean shifts were 0.32 V off, where 0.25 was allowed and predicting no change gives 0.44. That supports a large change's direction, and not its size. The other quantities are unchecked. No measured shift was compared for Mo. No measured shift was compared for Na.", "limits": "There is no silicon channel, gate metal or fixed charge, and the layer was put at the interface by hand. The potentials have no explicit long-range electrostatics. PET-MAD's energies favour large dipoles more than r²SCAN's do, so it probably exaggerates differences between layers. The slab's free faces can set its gap. The melt's height is fixed by an assumed volume for each oxide, which the added thickness mostly repeats.", "note": "This is one small glass. Its step scatters from glass to glass by 0.6 to 1.2 V, depending on the layer, so only the mean of many is a prediction. A state's shares are as the DFT code divides it among the atoms, and another division would give other shares.", "zero_of_the_shifts": "The blank only adds HfO₂ to HfO₂, which should shift nothing, yet its vacuum step lies 0.26 ± 0.05 V from that of the stack with no layer, for an unknown cause. So the zero of these shifts is unsure by about that much, and those from the blank were mostly more negative than the measured ones.", "threshold_shift_of_all_cells_V": {"mean": -1.388, "standard_error": 0.07, "cells": 127, "mean_from_the_stack_with_no_layer": -1.122}, "r2SCAN": {"vacuum_step_hafnia_less_silica_eV": -0.646, "slab_gap_eV": 2.573, "highest_filled_state_shares": {"Si": 0.06, "O": 0.93, "Hf": 0.0, "Na": 0.01, "Mo": 0.0}, "lowest_empty_state_shares": {"Si": 0.01, "O": 0.4, "Hf": 0.03, "Na": 0.01, "Mo": 0.54}, "threshold_shift_V": -0.827, "largest_force_left_eV_per_angstrom": 0.078, "dopants": {"Mo": {"effective_coordination_number": 3.89, "oxygen_bond_angstrom": 1.775, "share_of_its_oxygens_on_Si": 0.12, "share_of_its_oxygens_on_Hf": 0.38}, "Na": {"effective_coordination_number": 3.92, "oxygen_bond_angstrom": 2.405, "share_of_its_oxygens_on_Si": 0.48, "share_of_its_oxygens_on_Hf": 0.36}}, "Si_O_Si_bridges": 47, "oxygens_on_one_Si": 3, "O_O_bonds": 0}, "structure_from_the_learned_potentials": {"cell_angstrom": [10.5, 10.5, 29.0], "elements": "Si Si O O O O O Si O O Si O O O Si O O O Si O O Si Si O O O O Si O O O O Si O Si O Si O Si O O O O O Si O Si Si Si O O Si Si O O O O O O Si O O O O O Si O Si Si O Si O O O O Hf O Hf Hf Hf O O O O O O Hf Hf Hf O O O Hf Hf Hf O O O O O Hf O O O O Hf Hf O O Hf O Hf O O O Hf Hf O O O Hf Hf O O Hf O Hf Hf O Hf O Hf O O O O O O O O O O O O O Na Na Mo O Na O O O O O Mo Na O O Na Na", "tags": "00011101010000001100100100011011000111101101111110000000010110110001011022212212211211211212211211212222111122221212121212111122212211111111222211111111111111111", "positions_angstrom": [[7.484, 8.54, 6.255], [7.099, 0.85, 6.243], [1.597, 6.34, 5.912], [5.496, 0.355, 11.92], [5.585, 4.351, 12.303], [8.422, 8.014, 10.773], [4.735, 9.194, 8.921], [1.536, 9.776, 11.182], [6.748, 2.186, 5.377], [1.086, 0.693, 10.552], [2.865, 2.581, 6.38], [6.34, 3.605, 7.487], [8.898, 7.745, 6.301], [1.711, 3.65, 5.943], [1.023, 4.974, 6.554], [5.766, 0.5, 7.143], [2.892, 5.025, 12.152], [8.159, 4.572, 11.927], [5.43, 6.338, 6.018], [4.28, 2.982, 5.74], [6.924, 2.421, 11.101], [6.027, 9.98, 8.393], [9.657, 0.68, 8.073], [10.039, 2.777, 11.435], [5.428, 6.012, 7.633], [2.886, 7.628, 7.869], [1.308, 4.886, 8.156], [4.016, 3.868, 12.234], [1.53, 6.267, 10.374], [9.919, 5.189, 6.362], [6.63, 0.354, 9.564], [0.201, 5.244, 12.385], [6.574, 5.019, 8.27], [10.076, 2.051, 8.868], [5.82, 3.424, 5.946], [1.716, 3.056, 10.091], [6.863, 0.804, 11.084], [3.602, 2.213, 12.385], [1.637, 6.044, 12.042], [6.456, 7.503, 5.589], [3.73, 1.138, 10.08], [9.829, 4.909, 9.936], [7.07, 8.876, 7.803], [1.788, 7.361, 12.858], [6.778, 4.022, 11.264], [6.511, 4.804, 9.851], [9.691, 4.362, 11.463], [3.951, 0.786, 11.656], [9.102, 9.403, 10.709], [3.097, 2.569, 7.979], [2.08, 8.963, 5.783], [1.762, 10.338, 6.614], [2.645, 7.499, 6.265], [8.332, 1.097, 7.263], [2.472, 10.2, 8.057], [7.482, 9.965, 5.443], [10.321, 6.966, 8.313], [2.36, 8.788, 10.171], [4.007, 6.961, 5.575], [0.483, 5.799, 9.248], [2.824, 10.202, 12.172], [2.395, 1.121, 5.859], [9.452, 10.037, 9.209], [4.107, 3.693, 10.388], [0.201, 0.15, 6.943], [9.241, 6.435, 7.192], [7.943, 5.784, 7.883], [0.424, 2.113, 10.252], [3.154, 8.936, 8.791], [0.074, 9.22, 11.581], [3.195, 2.613, 9.595], [5.884, 4.93, 5.291], [5.597, 4.25, 21.693], [5.6, 7.751, 21.686], [8.125, 0.757, 21.887], [0.021, 7.744, 19.529], [8.122, 7.755, 21.884], [4.341, 0.75, 23.27], [5.331, 0.743, 19.564], [9.591, 4.253, 23.282], [2.871, 7.747, 21.877], [1.464, 4.306, 18.122], [1.438, 0.706, 18.02], [0.35, 0.763, 21.689], [7.653, 9.427, 16.206], [9.132, 4.194, 17.988], [4.342, 4.248, 23.276], [7.983, 2.511, 18.477], [2.739, 9.484, 18.483], [5.631, 2.502, 23.65], [2.7, 2.571, 16.274], [0.346, 4.251, 21.699], [9.591, 7.754, 23.271], [7.965, 5.97, 18.253], [0.058, 4.258, 19.559], [3.191, 2.496, 23.705], [1.482, 9.526, 20.043], [9.46, 5.981, 19.75], [0.382, 9.505, 23.633], [9.479, 9.546, 19.72], [1.759, 9.501, 22.166], [0.349, 7.749, 21.688], [2.875, 0.754, 21.88], [3.192, 9.498, 23.691], [9.197, 0.875, 17.908], [0.089, 0.774, 19.547], [5.329, 4.272, 19.546], [1.361, 1.858, 14.053], [8.441, 6.009, 23.704], [9.594, 0.755, 23.274], [5.602, 0.761, 21.691], [1.755, 2.501, 22.179], [1.469, 6.022, 20.058], [5.63, 9.502, 23.638], [4.228, 2.516, 19.722], [7.007, 6.003, 22.175], [2.747, 2.541, 18.327], [8.122, 4.254, 21.896], [4.196, 6.017, 19.881], [3.192, 6.004, 23.702], [5.33, 7.766, 19.56], [7.01, 9.505, 22.174], [1.489, 2.478, 19.983], [6.637, 4.114, 18.013], [7.984, 9.528, 18.289], [6.731, 2.504, 20.065], [4.34, 7.748, 23.265], [1.754, 5.998, 22.178], [8.444, 9.504, 23.702], [2.723, 6.031, 18.491], [0.381, 6.005, 23.65], [7.007, 2.505, 22.181], [4.199, 9.494, 19.89], [9.451, 2.501, 19.876], [6.675, 0.836, 18.047], [3.905, 0.691, 14.638], [6.743, 9.54, 19.986], [3.938, 0.64, 17.986], [9.101, 7.733, 18.007], [1.429, 7.762, 18.075], [8.443, 2.503, 23.709], [5.63, 6.002, 23.642], [0.383, 2.5, 23.652], [2.871, 4.25, 21.893], [6.736, 5.985, 19.926], [3.608, 5.743, 9.385], [5.44, 0.056, 16.176], [6.991, 7.835, 15.564], [3.944, 4.385, 17.962], [5.342, 4.655, 15.978], [3.879, 7.76, 18.04], [3.897, 3.762, 14.061], [5.294, 8.125, 15.256], [8.248, 0.116, 11.528], [7.311, 6.14, 16.234], [2.985, 2.186, 14.554], [9.48, 7.357, 12.672], [6.612, 7.855, 18.034], [7.74, 7.73, 14.037], [0.231, 1.328, 16.144], [3.384, 8.56, 13.82]]}, "structure_after_r2SCAN": {"cell_angstrom": [10.5, 10.5, 29.0], "elements": "Si Si O O O O O Si O O Si O O O Si O O O Si O O Si Si O O O O Si O O O O Si O Si O Si O Si O O O O O Si O Si Si Si O O Si Si O O O O O O Si O O O O O Si O Si Si O Si O O O O Hf O Hf Hf Hf O O O O O O Hf Hf Hf O O O Hf Hf Hf O O O O O Hf O O O O Hf Hf O O Hf O Hf O O O Hf Hf O O O Hf Hf O O Hf O Hf Hf O Hf O Hf O O O O O O O O O O O O O Na Na Mo O Na O O O O O Mo Na O O Na Na", "tags": "00011101010000001100100100011011000111101101111110000000010110110001011022212212211211211212211211212222111122221212121212111122212211111111222211111111111111111", "positions_angstrom": [[7.484, 8.54, 6.255], [7.099, 0.85, 6.243], [1.597, 6.34, 5.912], [5.484, 0.395, 11.937], [5.585, 4.358, 12.305], [8.443, 8.017, 10.787], [4.735, 9.194, 8.921], [1.542, 9.798, 11.19], [6.748, 2.186, 5.377], [1.094, 0.708, 10.54], [2.865, 2.581, 6.38], [6.34, 3.605, 7.487], [8.898, 7.745, 6.301], [1.711, 3.65, 5.943], [1.023, 4.974, 6.554], [5.766, 0.5, 7.143], [2.909, 5.092, 12.089], [8.161, 4.573, 11.928], [5.43, 6.338, 6.018], [4.28, 2.982, 5.74], [6.928, 2.43, 11.085], [6.027, 9.98, 8.393], [9.657, 0.68, 8.073], [10.044, 2.787, 11.437], [5.428, 6.012, 7.633], [2.886, 7.628, 7.869], [1.308, 4.886, 8.156], [4.006, 3.908, 12.248], [1.511, 6.304, 10.364], [9.919, 5.189, 6.362], [6.618, 0.352, 9.57], [0.202, 5.262, 12.379], [6.574, 5.019, 8.27], [10.076, 2.051, 8.868], [5.82, 3.424, 5.946], [1.717, 3.074, 10.091], [6.852, 0.813, 11.088], [3.592, 2.258, 12.413], [1.626, 6.078, 12.024], [6.456, 7.503, 5.589], [3.729, 1.165, 10.097], [9.834, 4.905, 9.931], [7.07, 8.876, 7.803], [1.771, 7.394, 12.848], [6.774, 4.027, 11.265], [6.517, 4.808, 9.851], [9.694, 4.373, 11.46], [3.94, 0.84, 11.677], [9.103, 9.415, 10.717], [3.097, 2.569, 7.979], [2.08, 8.963, 5.783], [1.762, 10.338, 6.614], [2.645, 7.499, 6.265], [8.332, 1.097, 7.263], [2.472, 10.2, 8.057], [7.482, 9.965, 5.443], [10.321, 6.966, 8.313], [2.376, 8.81, 10.183], [4.007, 6.961, 5.575], [0.482, 5.8, 9.242], [2.82, 10.243, 12.188], [2.395, 1.121, 5.859], [9.448, 10.042, 9.212], [4.111, 3.714, 10.381], [0.201, 0.15, 6.943], [9.241, 6.435, 7.192], [7.943, 5.784, 7.883], [0.428, 2.127, 10.249], [3.154, 8.936, 8.791], [0.075, 9.259, 11.592], [3.198, 2.636, 9.594], [5.884, 4.93, 5.291], [5.326, 4.601, 21.773], [5.328, 8.102, 21.766], [7.853, 1.108, 21.967], [-0.216, 8.093, 19.612], [7.85, 8.106, 21.964], [4.069, 1.102, 23.35], [5.082, 1.093, 19.642], [9.319, 4.604, 23.362], [2.599, 8.098, 21.957], [1.236, 4.64, 18.189], [1.203, 1.058, 18.084], [0.079, 1.114, 21.769], [7.464, 9.748, 16.287], [8.907, 4.534, 18.091], [4.071, 4.6, 23.356], [7.752, 2.852, 18.567], [2.504, 9.831, 18.572], [5.359, 2.854, 23.73], [2.542, 2.858, 16.3], [0.075, 4.602, 21.779], [9.319, 8.105, 23.351], [7.748, 6.307, 18.368], [-0.173, 4.595, 19.634], [2.92, 2.848, 23.785], [1.226, 9.883, 20.118], [9.219, 6.326, 19.845], [0.111, 9.856, 23.713], [9.229, 9.892, 19.81], [1.488, 9.852, 22.246], [0.077, 8.1, 21.768], [2.603, 1.105, 21.96], [2.92, 9.85, 23.771], [8.963, 1.21, 17.994], [-0.152, 1.121, 19.619], [5.082, 4.619, 19.618], [1.295, 2.004, 14.054], [8.169, 6.36, 23.784], [9.323, 1.106, 23.354], [5.33, 1.112, 21.771], [1.483, 2.852, 22.259], [1.222, 6.358, 20.127], [5.359, 9.853, 23.718], [3.969, 2.868, 19.781], [6.735, 6.354, 22.255], [2.504, 2.886, 18.384], [7.851, 4.605, 21.976], [3.942, 6.366, 19.949], [2.921, 6.355, 23.782], [5.09, 8.113, 19.629], [6.738, 9.856, 22.254], [1.237, 2.823, 20.048], [6.409, 4.475, 18.099], [7.75, 9.871, 18.386], [6.471, 2.853, 20.138], [4.068, 8.099, 23.345], [1.483, 6.349, 22.258], [8.172, 9.855, 23.782], [2.487, 6.379, 18.562], [0.11, 6.356, 23.73], [6.735, 2.856, 22.261], [3.945, 9.839, 19.976], [9.197, 2.838, 19.97], [6.442, 1.166, 18.134], [3.79, 0.87, 14.776], [6.484, 9.875, 20.062], [3.709, 0.979, 18.069], [8.878, 8.078, 18.093], [1.196, 8.108, 18.17], [8.171, 2.854, 23.789], [5.359, 6.353, 23.722], [0.111, 2.852, 23.733], [2.6, 4.601, 21.973], [6.48, 6.337, 20.016], [3.644, 5.785, 9.473], [5.263, 0.258, 16.318], [6.928, 8.123, 15.616], [3.716, 4.734, 18.02], [5.186, 4.972, 16.104], [3.652, 8.118, 18.102], [3.828, 3.887, 14.048], [5.237, 8.304, 15.192], [8.24, 0.127, 11.529], [7.219, 6.448, 16.314], [2.885, 2.36, 14.625], [9.441, 7.405, 12.732], [6.386, 8.18, 18.1], [7.802, 8.031, 14.148], [0.004, 1.472, 16.128], [3.415, 8.592, 13.786]]}, "run_times": ["melt and quench of 2 cells with the learned potential PET-MAD, 64 runs (161 atoms): 1,928 to 7,036 s each on 4 vCPUs (AMD EPYC, Intel Xeon).", "r²SCAN relaxation, 127 runs (161 atoms): 103 to 718 s each on 16 vCPUs (AMD EPYC, Intel Xeon).", "HSE06 single point, 4 runs (161 atoms): 745 to 790 s each on 16 vCPUs (AMD EPYC, Intel Xeon)."]}